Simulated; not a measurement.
{"property": "binding energies and charge levels of a defect pair", "host": "4H-SiC", "formula": "SiC", "space_group": "P6_3mc", "defect": "Ge on a site of Si next to Mg on a site of Si", "symbol": "Ge_Si–Mg_Si", "method": "The defects' values and the gaps are calculated by DFT, and not measured. The main ones are the hybrid HSE06's, with r²SCAN's beside them where those were obtained. The program is the DFT code, a plane-wave PAW code, at 420 eV, with one mean-value k-point in each supercell. In every functional the cell is held at r²SCAN's lattice, and the host's sites and the distances between them are r²SCAN's. At each charge r²SCAN relaxed many starts in the small cell (sites, bonds made or broken, spins and random moves), and the best of those in the main cell. HSE06 then relaxed the best few at the charges that might be stable, with further starts where a carrier might settle on one atom. In the main cell the lowest states' energies add r²SCAN's change from that k-point to a 2×2×2 mesh. Charged cells have Kumagai and Oba's correction (Phys. Rev. B 89, 195205), by our own code, with the static permittivity. Band edges are the perfect crystal's in the same functional, a hybrid's from a coarse mesh plus r²SCAN's change to a fine one, and they aren't shifted to the measured gap. As a check of the size, r²SCAN's lowest structures were relaxed again in the large cell. There is no spin–orbit coupling, dispersion term or vibrational energy. Each run's spin is collinear and fixed. Open shells with no net spin were tried only on dangling bonds in a covalent crystal, or where some moments had turned over by themselves. Holes on separate anions were mostly tried only with parallel spins, so their net spin is undecided.", "known_error": "Against 60 measured levels of pairs, most of them in Si and none a deep one in an oxide, this method's HSE06 missed by 0.09 eV on average and by at most 0.42, so close levels or spins may be in the wrong order, and 14 of the 60 came out metastable or at or beyond a band's edge. Against 18 measured binding energies HSE06 missed by 0.21 eV on average and by at most 0.74, nearly always binding too strongly. Other functionals' values weren't checked against measurements. Levels in wide-gap oxides and nitrides are probably less sure, since they move with the share of exact exchange. The large cell moved about 95% of r²SCAN's levels and bindings by 0.09 eV or less, though it tends to move a layered host's further. Searching 61 defects again, with three times the random moves, found a lower state in HSE06 for 5 of them, by 0.2 to 0.5 eV, and at 7 of 183 stable charges.", "definitions": "The two parts are nearest neighbours of their kinds of site, and an interstitial lies beside its partner or on an atom beside it. A binding energy is the separate parts' energy less the pair's, so it's positive where they attract. At a fixed charge the parts share it in the cheapest way that their counted states allow, which may leave a hole (h⁺) or an electron (e⁻) to the crystal. At a given Fermi level each has its own stable charge, and electrons come and go at that level. A neutral defect is the lowest of its neutral state and its charged ones with their carriers given to the crystal, at the band's edge or self-trapped. Each charge has the lowest sites, shape and spin that were found for it, so a level may join states on unlike sites. Levels are thermodynamic. Stable charges, structures and unlabelled values are HSE06's. A level at or just beyond an edge is of a localised state, and may lie inside the real gap, above all where HSE06's is too narrow. Another functional's values are for the same charges, from its own valence band, and may lie outside its own gap. They're left out where no such state was obtained in it, or its lowest isn't counted. A state isn't counted if a carrier has over 30% of its weight spread on the far half of the atoms, so shallow, hydrogen-like levels are missing, and such a donor or acceptor shows as charged across the gap. Nor is one in which the host breaks down at an extreme charge, by joining its anions with more holes than the parts bring or by further atoms leaving their sites, though most that have a milder charge's shape do count, as do most pairs with v_O at +2. Such states weren't searched in full. A state's energy is its cell's less the perfect cell's, with its electrons exchanged at the valence band's top and no reservoir for its atoms. Its nearest atoms are in Å from its middle. An atom's moment is the spin in its share of the cell, which can be a neighbour's dangling bond's. A small v is a vacancy.", "notes_with_values_in_HSE06_unless_they_name_another_method": [], "band_gap_eV": {"HSE06": 3.14, "r2SCAN": 2.6}, "binding_energies": {"at_fixed_charge": [{"reaction": "Ge_Si(0) + Mg_Si(+1) → Ge_Si–Mg_Si(+1)", "binding_eV": {"HSE06": -0.04, "r2SCAN": -0.03, "r2SCAN_in_the_large_cell": -0.03}}, {"reaction": "Ge_Si(0) + Mg_Si(0) → Ge_Si–Mg_Si(0)", "binding_eV": {"HSE06": -0.05, "r2SCAN": -0.04, "r2SCAN_in_the_large_cell": -0.05}}, {"reaction": "Ge_Si(0) + Mg_Si(-1) → Ge_Si–Mg_Si(-1)", "binding_eV": {"HSE06": -0.04, "r2SCAN": -0.05, "r2SCAN_in_the_large_cell": -0.01}}, {"reaction": "Ge_Si(0) + Mg_Si(-2) → Ge_Si–Mg_Si(-2)", "binding_eV": {"HSE06": -0.1, "r2SCAN": -0.1, "r2SCAN_in_the_large_cell": -0.09}}], "by_fermi_level_in_HSE06": [{"fermi_level": "the valence band's top", "reaction": "Ge_Si(0) + Mg_Si(+1) → Ge_Si–Mg_Si(+1)", "binding_eV": {"HSE06": -0.04}}, {"fermi_level": "mid-gap", "reaction": "Ge_Si(0) + Mg_Si(-2) → Ge_Si–Mg_Si(-2)", "binding_eV": {"HSE06": -0.1}}, {"fermi_level": "the conduction band's bottom", "reaction": "Ge_Si(0) + Mg_Si(-2) → Ge_Si–Mg_Si(-2)", "binding_eV": {"HSE06": -0.1}}], "between_neutral_defects_in_HSE06": {"binding_eV": {"HSE06": -0.05}, "with_their_carriers_in_the_crystal": []}, "further_apart_in_r2SCAN": {"charge": -2, "about": "Some pairings beyond nearest neighbours, on the nearest pair's kinds of site, each relaxed once at its spin, with no search. A negative energy means that it's bound more strongly.", "pairings": [{"sites_apart_Å": 4.36, "energy_above_the_nearest_pair_eV": {"r2SCAN": -0.11}}, {"sites_apart_Å": 4.36, "energy_above_the_nearest_pair_eV": {"r2SCAN": -0.1}}, {"sites_apart_Å": 4.36, "energy_above_the_nearest_pair_eV": {"r2SCAN": -0.09}}]}}, "stable_charges_in_HSE06": [1, 0, -1, -2], "charge_transition_levels": [{"transition": "(+1/0)", "above_valence_band_eV": {"HSE06": 0.33, "r2SCAN": 0.03, "r2SCAN_in_the_large_cell": 0.09}, "below_conduction_band_in_HSE06_eV": 2.81}, {"transition": "(0/-1)", "above_valence_band_eV": {"HSE06": 0.68, "r2SCAN": 0.44, "r2SCAN_in_the_large_cell": 0.4}, "below_conduction_band_in_HSE06_eV": 2.46}, {"transition": "(-1/-2)", "above_valence_band_eV": {"HSE06": 1.21, "r2SCAN": 0.93, "r2SCAN_in_the_large_cell": 0.93}, "below_conduction_band_in_HSE06_eV": 1.93}], "parts_alone": {"Ge_Si": {"stable_charges_in_HSE06": [0], "charge_transition_levels": []}, "Mg_Si": {"stable_charges_in_HSE06": [1, 0, -1, -2], "charge_transition_levels": [{"transition": "(+1/0)", "above_valence_band_eV": {"HSE06": 0.32, "r2SCAN": 0.02, "r2SCAN_in_the_large_cell": 0.07}, "below_conduction_band_in_HSE06_eV": 2.82}, {"transition": "(0/-1)", "above_valence_band_eV": {"HSE06": 0.69, "r2SCAN": 0.43, "r2SCAN_in_the_large_cell": 0.44}, "below_conduction_band_in_HSE06_eV": 2.45}, {"transition": "(-1/-2)", "above_valence_band_eV": {"HSE06": 1.15, "r2SCAN": 0.88, "r2SCAN_in_the_large_cell": 0.84}, "below_conduction_band_in_HSE06_eV": 1.99}]}}, "states": [{"method": "HSE06, with r²SCAN's change to the finer mesh in its energy", "charge": 2, "stable_for_fermi_levels_eV": null, "net_spin_μB": 0, "structure": "One Ge lies on a 4-fold site of Si, with 4 C at 1.93 to 1.98 Å. One Mg lies on a 4-fold site of Si, with 4 C at 2.06 to 2.18 Å. Those two atoms are 3.12 Å apart.", "energy_eV": {"HSE06": -4940.171}, "of_which_Kumagai_Oba_correction_eV": 0.59}, {"method": "HSE06, with r²SCAN's change to the finer mesh in its energy", "charge": 1, "stable_for_fermi_levels_eV": [0.0, 0.33], "net_spin_μB": 3, "structure": "One Ge lies on a 4-fold site of Si, with 4 C at 1.93 to 1.96 Å. One Mg lies on a 4-fold site of Si, with 4 C at 2.11 to 2.15 Å. Those two atoms are 3.17 Å apart. Its largest moments, in μB, are 0.50 on C, 0.49 on C, 0.47 on C, 0.45 on C and 0.17 on Mg.", "energy_eV": {"HSE06": -4941.196}, "of_which_Kumagai_Oba_correction_eV": 0.19, "nearest_atoms": ["Ge 0.79 0.45 1.30", "Mg -0.79 -0.45 -1.30", "C -0.84 -0.49 0.85", "C 2.36 -0.48 0.64", "C 0.76 2.28 0.64", "C 0.76 0.44 3.27", "C -0.78 1.56 -1.93", "C 0.96 -1.46 -1.93", "C -2.53 -1.46 -1.93"], "next_state_found": {"method": "HSE06, with r²SCAN's change to the finer mesh in its energy", "higher_by_eV": {"HSE06": 0.18}, "net_spin_μB": 1, "structure": "One Ge lies on a 4-fold site of Si, with 4 C at 1.93 to 1.97 Å. One Mg lies on a 4-fold site of Si, with 4 C at 2.11 to 2.15 Å. Those two atoms are 3.17 Å apart. Its largest moments, in μB, are -0.53 on C, 0.42 on C, 0.41 on C and 0.35 on C. With opposed moments it may be a broken-symmetry stand-in, in which case the true spin state and the gaps to other spins may differ."}}, {"method": "HSE06, with r²SCAN's change to the finer mesh in its energy", "charge": 0, "stable_for_fermi_levels_eV": [0.33, 0.68], "net_spin_μB": 2, "structure": "One Ge lies on a 4-fold site of Si, with 4 C at 1.93 to 1.96 Å. One Mg lies on a 4-fold site of Si, with 4 C at 2.05 to 2.15 Å. Those two atoms are 3.15 Å apart. Its largest moments, in μB, are 0.53 on C, 0.38 on C, 0.33 on C and 0.11 on Mg.", "energy_eV": {"HSE06": -4940.864}, "of_which_Kumagai_Oba_correction_eV": 0, "nearest_atoms": ["Ge 0.79 0.45 -1.29", "Mg -0.79 -0.45 1.29", "C 0.99 0.57 0.63", "C 2.37 -0.48 -1.92", "C 0.77 2.30 -1.92", "C -0.83 -0.48 -1.89", "C -0.76 -0.43 3.34", "C -0.77 -2.43 0.55", "C -2.50 0.55 0.55"], "next_state_found": {"method": "HSE06, with r²SCAN's change to the finer mesh in its energy", "higher_by_eV": {"HSE06": 0.02}, "net_spin_μB": 2, "structure": "One Ge lies on a 4-fold site of Si, with 4 C at 1.92 to 1.96 Å. One Mg lies on a 4-fold site of Si, with 4 C at 2.05 to 2.14 Å. Those two atoms are 3.12 Å apart. Its largest moments, in μB, are 0.50 on C, 0.40 on C, 0.35 on C and 0.11 on Mg."}}, {"method": "HSE06, with r²SCAN's change to the finer mesh in its energy", "charge": -1, "stable_for_fermi_levels_eV": [0.68, 1.21], "net_spin_μB": 1, "structure": "One Ge lies on a 4-fold site of Si, with 4 C at 1.93 to 1.95 Å. One Mg lies on a 4-fold site of Si, with 4 C at 2.06 to 2.19 Å. Those two atoms are 3.14 Å apart. Its largest moments, in μB, are 0.56 on C.", "energy_eV": {"HSE06": -4940.185}, "of_which_Kumagai_Oba_correction_eV": 0.123, "nearest_atoms": ["Ge 0.80 0.46 -1.27", "Mg -0.80 -0.46 1.27", "C 1.02 0.58 0.64", "C 2.39 -0.47 -1.91", "C 0.79 2.31 -1.91", "C -0.81 -0.47 -1.88", "C -2.44 0.56 0.57", "C -0.73 -2.40 0.57", "C -0.73 -0.42 3.35"], "next_state_found": {"method": "HSE06, with r²SCAN's change to the finer mesh in its energy", "higher_by_eV": {"HSE06": 0.05}, "net_spin_μB": 1, "structure": "One Ge lies on a 4-fold site of Si, with 4 C at 1.92 to 1.96 Å. One Mg lies on a 4-fold site of Si, with 4 C at 2.06 to 2.18 Å. Those two atoms are 3.14 Å apart. Its largest moments, in μB, are 0.55 on C."}}, {"method": "HSE06, with r²SCAN's change to the finer mesh in its energy", "charge": -2, "stable_for_fermi_levels_eV": [1.21, 3.14], "net_spin_μB": 0, "structure": "One Ge lies on a 4-fold site of Si, with 4 C at 1.89 to 1.97 Å. One Mg lies on a 4-fold site of Si, with 4 C at 2.07 to 2.09 Å. Those two atoms are 3.08 Å apart.", "energy_eV": {"HSE06": -4938.974}, "of_which_Kumagai_Oba_correction_eV": 0.581, "nearest_atoms": ["Ge 0.78 0.45 -1.25", "Mg -0.78 -0.45 1.25", "C 0.93 0.54 0.64", "C 2.37 -0.48 -1.93", "C 0.77 2.29 -1.93", "C -0.83 -0.48 -1.90", "C -0.77 -2.42 0.56", "C -2.48 0.54 0.55", "C -0.77 -0.44 3.34"], "next_state_found": {"method": "HSE06, with r²SCAN's change to the finer mesh in its energy", "higher_by_eV": {"HSE06": 0.02}, "net_spin_μB": 0, "structure": "One Mg lies on a 4-fold site of Si, with 4 C at 2.07 to 2.10 Å. One Ge lies on a 4-fold site of Si, with 4 C at 1.88 to 1.97 Å. Those two atoms are 3.09 Å apart."}}], "search": {"charges_tried": [-4, -3, -2, -1, 0, 1, 2], "r2SCAN_relaxations_in_the_small_cell": 333, "r2SCAN_relaxations_in_the_main_cell": 31, "HSE06_relaxations": 15}, "host_crystal": {"lattice": "relaxed in r²SCAN", "primitive_cell_Å": ["3.0775 0.0000 0.0000", "-1.5388 2.6652 0.0000", "0.0000 0.0000 10.0765"], "atoms_Å": ["Si 0.0000 0.0000 10.0762", "Si 0.0000 0.0000 5.0380", "Si 0.0000 1.7768 2.5194", "Si 1.5388 0.8884 7.5577", "C 0.0000 0.0000 1.8885", "C 0.0000 0.0000 6.9268", "C 0.0000 1.7768 4.4143", "C 1.5388 0.8884 9.4526"], "static_permittivity_in_r2SCAN_xx_yy_zz": [9.7, 9.7, 10.4], "supercells": {"small": {"atoms": 96, "nearest_image_Å": 10.7}, "main": {"atoms": 160, "nearest_image_Å": 12.3, "matrix": [[0, 4, 0], [2, -1, -1], [-5, -2, 0]], "k_point": [0.188, 0.145, 0.25]}, "large": {"atoms": 320, "nearest_image_Å": 15.9}}}, "run_times": ["search of many r²SCAN relaxations, four at a time, in the small cell, 10 runs (96 atoms): 362 to 1,436 s each on 16 vCPUs (AMD EPYC).", "r²SCAN relaxation, in the main cell, 35 runs: 27 to 137 s each on 8 vCPUs (AMD EPYC).", "HSE06 band edges, in the primitive cell (8 atoms): 8 s on 32 vCPUs (AMD EPYC).", "r²SCAN band edges, in the primitive cell, 2 runs (8 atoms): 6 to 10 s each on 32 vCPUs (AMD EPYC).", "HSE06 relaxation, in the main cell, 16 runs: 5 to 9 s each on one H100.", "r²SCAN single point, in the main cell on 2×2×2 k-points, 34 runs: 27 to 116 s each on 16 vCPUs (AMD EPYC, Intel Xeon).", "r²SCAN single point, in the main cell, 15 runs: 22 to 56 s each on 8 vCPUs (AMD EPYC, Intel Xeon).", "r²SCAN relaxation, in the large cell: 31 s on 32 vCPUs (AMD EPYC).", "r²SCAN relaxation, in the large cell, 4 runs: 5 to 9 s each on one H100."]}